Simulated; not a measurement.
{"formula": "CuUSn2S5", "space_group": "Cmc2_1", "property": "refractive index and optical absorption", "method": {"name": "r²SCAN+rVV10 by independent particles, moved to HSE06's gap, without excitons, local fields, phonons or spin–orbit coupling", "program": "dft", "known_error": "In our test on PbTe, whose gap spin–orbit coupling nearly closes, this method falsely made it a solar cell of 28% efficiency."}, "notes": ["Spin–orbit coupling, which is left out, splits a partly filled f shell, and may change the gap and this spectrum markedly.", "The onsets share the error of HSE06's gap. We have no test on such magnets, and in our tests on four magnetic dioxides of actinides HSE06 missed the measured gap by 0.3 eV on average.", "The remaining notes are on the crystal's structure and ground state.", "A partly filled 5f shell has several states in r²SCAN, and a calculation can end in one that is up to 0.1 eV per atom above the lowest, with another gap and another ranking of the magnetic orders.", "The ground state's moments on uranium are the spins alone, without the orbital moments that spin–orbit coupling brings. The real moments on uranium, and their order, may be quite different, or they may vanish.", "r²SCAN puts the filled 5f levels of uranium too high and the empty ones too low, so the real gap may be much wider than r²SCAN's.", "r²SCAN+rVV10 can choose the wrong magnetic order, or give one to a crystal that really has none."], "caution": "Some of these results are doubtful; see the notes after them.", "values": {"refractive_index_at_long_wavelengths": 3.14, "electronic_permittivity": 9.85, "refractive_index_at_589_nm": 3.52, "refractive_index_at_589_nm_by_polarisation": {"along a": 3.64, "along b": 3.56, "along c": 3.34}, "birefringence_at_long_wavelengths": 0.301, "birefringence_at_589_nm": 0.303, "abbe_number": null, "onset_of_direct_absorption_at_1_per_μm_eV": 1.04, "onset_above_band_gap_eV": 0.35, "onset_of_direct_absorption_at_10_per_μm_eV": 1.96, "direct_absorption_at_589_nm_per_μm": 12, "efficiency_of_an_ideal_solar_cell_0.5_μm_thick_by_direct_absorption_percent": 17.4}, "structure": {"cell": {"a": 3.956, "b": 17.716, "c": 12.004}, "sites": [["Cu", "4a", 0, 0.071, 0], ["U", "4a", 0, 0.295, 0.4261], ["Sn", "4a", 0, 0.3784, 0.797], ["Sn", "4a", 0, 0.4138, 0.169], ["S", "4a", 0, 0.0088, 0.1667], ["S", "4a", 0, 0.1456, 0.4429], ["S", "4a", 0, 0.1934, 0.0671], ["S", "4a", 0, 0.2241, 0.781], ["S", "4a", 0, 0.4417, 0.4005]], "relaxed_in": "r²SCAN+rVV10", "starting_structure": "a calculated one from the Alexandria database"}, "ground_state": {"method": "r²SCAN+rVV10", "program": "dft", "energy_above_hull_meV_per_atom": 64, "magnetic_order": "antiferromagnetic"}, "notes_on_the_results": {"notes": ["Spin–orbit coupling takes much of r²SCAN+rVV10's gap, so this spectrum, which lacks it, may be far from the real one.", "Every transition is moved up by 0.63 eV, which makes the least direct gap 0.82 eV, as in HSE06. The band gap in HSE06 is 0.69 eV, and without phonons nothing is absorbed between the two.", "The transition across r²SCAN+rVV10's least direct gap is forbidden or nearly so: its Kane energy 2|p|²/m is under 0.01 eV. The first transition at that point whose mean Kane energy is 1 eV or more lies 1.74 eV higher.", "Some polarisation reaches 1 per μm at 0.95 eV, and at 1.15 eV all of them do, a spread of 0.20 eV. By axis, it is first reached at 1.03 eV along a, 0.96 eV along b and 1.05 eV along c.", "Up to 8 eV, the mean ε₂, smoothed by 0.1 eV, has a peak of 12 at 4.7 eV.", "Light of 589 nm lies above the direct gap, so the index there is the real part of a complex one, which we haven't tested and which can change fast with the wavelength. The mean index doesn't rise from 656 nm to 486, where it is 3.58 and 3.40, so it has no Abbe number.", "Sunlight (AM1.5G) offers 60.9 mA/cm² above the band gap of 0.69 eV, of which a film 500 nm thick on a mirror, with no reflection at its front, absorbs 46.3 by direct transitions. With only the radiative loss of a perfect absorber with that gap, a film's efficiency would be 17.4%. That is as uncertain as the absorption near the edge.", "The shift exceeds the gap that it corrects, so the strength of the absorption near the edge is uncertain. Where that absorption is strong, the index is uncertain too, even at long wavelengths. In a magnet one shift for all transitions is crude, and those within an ion's own shell, which colour many such crystals, are missing. Local fields would lower the index and the absorption most for light polarised perpendicular to its layers. In our tests on four layered semiconductors, that index less the one within the layers was 0.2 to 0.6 too high, so a large birefringence may be half the real one, and a small one many times too small or of the wrong sign. With uranium, spin–orbit coupling could lower the edge by anything from almost nothing to about 1.2 eV, and no value from this spectrum is corrected for that. If p, d or f levels of uranium form a band edge, spin–orbit coupling mixes them, which can brighten a weak or forbidden transition, though not one that parity forbids, and can shrink the spread between polarisations. r²SCAN+rVV10 misplaces the f levels of uranium, so the transitions from or to them are unreliable.", "The order of its spins splits polarisations that the given structure makes alike, so the spread of the onsets is unsure, and the birefringence may owe something to that order.", "The remaining notes are on the crystal's structure and ground state.", "The crystal's relaxation moved far from the starting structure."]}, "run_times": {"this_property": ["HSE06 single point with band energies, 3 runs (36 atoms, 12 k-points, spin-polarised): from 34 min (bands at 5 k-points) to 44 min (bands at 6 k-points) on 32 vCPUs (Intel Xeon), summing to 1.9 h.", "PBEsol+U single point, 2 runs (36 atoms, 4 k-points, spin-polarised): 3.2 to 24 min each on 4 vCPUs (Intel Xeon).", "PBEsol+U search for the lowest filling of the orbitals (36 atoms, 4 k-points, spin-polarised, light settings): 11 min on 16 vCPUs (Intel Xeon).", "r²SCAN+rVV10 single point with independent-particle optics, 2 runs (36 atoms, 120 k-points, spin-polarised): 15 min (1 k-point for the optics, 92 empty bands) and 4.1 h (203 empty bands, k·p interpolation between the k-points) on 16 vCPUs (Intel Xeon).", "Together these used 133 vCPU-hours."]}}